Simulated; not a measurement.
{"formula": "Fe(BF4)3", "space_group": "P6_3/m", "property": "magnetic ground state among collinear orders", "method": {"name": "r²SCAN+U+rVV10 (U = 2.5 eV on Fe)", "program": "dft", "known_error": "On oxides and halides with a U in our tests, it told rightly whether a magnet has a net moment or is an antiferromagnet in 158 of 184, missed measured ordered moments by 0.3 μB on average, and gave an order to 10 of 11 that really have none. Its competing phases and elements may have used any of our builds. Put on one zero, their energies agreed within 0.13 meV per atom in nine of ten, but about one magnetic run in fifty ended in another state."}, "notes": ["The moments are spins alone, and a site's is that within a sphere whose radius is about 0.4 of its atom's shortest bond.", "A label such as F3 counts that element's sites, in the structure's order.", "In our tests on five chlorides and bromides, the gap in r²SCAN with a U was up to 1.5 eV too narrow. We have tested no fluoride, whose gap may be several eV too narrow."], "caution": "Some of these results are doubtful; see the notes after them.", "structure": {"cell": {"a": 9.124, "c": 4.926}, "sites": [["Fe", "2c", "1/3", "2/3", 0.25], ["B", "6h", 0.4032, 0.1061, 0.25], ["F", "6h", 0.2373, 0.0422, 0.25], ["F", "6h", 0.4631, -0.0039, 0.25], ["F", "12i", 0.2209, 0.7431, 0.5147]], "relaxed_in": "r²SCAN+U+rVV10 (U = 2.5 eV on Fe)", "starting_structure": "a calculated one from the Alexandria database"}, "values": {"magnetic_order": "antiferromagnetic", "kind_of_order_is_decided_in_this_method": true, "net_moment_μB_per_formula_unit": 0.0, "site_moments_μB": {"Fe": [4.17, -4.17], "F3": [0.06, -0.06]}, "list_of_orders": [{"order": "the ground state's order (spins opposed in all of the Fe–Fe pairs at 4.93 Å and half at 5.82 Å)", "energy_meV_per_magnetic_atom": -2.0}, {"order": "spins opposed in none of the Fe–Fe pairs at 4.93 Å and all at 5.82 Å", "energy_meV_per_magnetic_atom": -0.2}, {"order": "spins opposed in none of the Fe–Fe pairs at 4.93 Å and 2/3 at 5.82 Å", "energy_meV_per_magnetic_atom": -0.1}, {"order": "spins opposed in none of the Fe–Fe pairs at 4.93 Å and 1/3 at 5.82 Å", "energy_meV_per_magnetic_atom": -0.1}, {"order": "parallel spins", "energy_meV_per_magnetic_atom": 0}]}, "ground_state": {"method": "r²SCAN+U+rVV10", "program": "dft", "energy_above_hull_meV_per_atom": 51}, "notes_on_the_results": {"notes": ["By their coarse meshes of k-points, the list's energies can be several meV off.", "The crystal's relaxation moved far from the starting structure.", "Spins are opposed in all of the Fe–Fe pairs at 4.93 Å and in half at 5.82 Å. The spins form (001) layers 2.5 Å apart, two up and two down.", "This is the lowest state found from ten collinear starts. The list's distances and energies, per Fe, are from rougher runs with fewer k-points, on the structure relaxed from parallel spins. With the full k-points, and relaxed only where that promised a gain, this state lies 2.0 meV per Fe below parallel spins. Relaxing this order promised next to no gain, so its structure is the one to which the parallel start relaxed. The list leaves out the state without moments, which lies at +5322."]}}